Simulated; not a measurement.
{"formula": "Al2SbAs", "space_group": "P-4m2", "property": "a dopant's or impurity's charge states, levels and formation energy", "of": {"defect": "interstitial Mo"}, "series": ["Guests between the atoms in Al2SbAs (P-4m2)", "Mo between the atoms in different crystals"], "results": {"r²SCAN+rVV10": {"method": {"name": "r²SCAN+rVV10 supercell at one k-point, searched from several starting structures in PBEsol, corrected for its size, and set against HSE06's band edges, with the energies of the states that are stable or nearly so from a larger supercell of 96 atoms at four k-points", "program": "VASP 6.6.1 for the supercells and the alignment of the band edges, and our DFT code for the host's permittivities, gap in HSE06 and competing phases, with our own scripts for the search, the relaxations and the size correction", "known_error": "As it's run here, against 10 measured levels of interstitials (all in Si or Ge), this method was 0.08 eV off on average, or 7% of the gap (18% at worst), where guessing mid-gap is 27% off. Any that it didn't find in the gap (2) count as at its edge. That passed our mark. As it's run here, against 33 measured levels of 4d and 5d metals on a site (21 in Si or Ge), this method was 0.18 eV off on average, or 14% of the gap (35% at worst), and mostly too high, where guessing mid-gap is 26% off. Any that it didn't find in the gap (5) count as at its edge. That passed our mark. The tests of the method as it's run here weren't blind: the calculation, and our rules for which values count, were refined after results on those cases had been seen, though nothing was fitted to them. Formation energies were checked only for 8 interstitial 3d metals in Si, and were 0.43 eV (16%) from measured ones on average, and mostly too low.", "formation_energies": "They are VASP's, all lowered by 0.03 eV, which is our DFT code's difference from it on single points at a charge of +1, each with its own elements. That is because VASP's PAW files here are lighter."}, "values": {"host_band_gap_in_HSE06_eV": 1.33, "stable_charges": [2, 1, 0], "further_charges_may_be_stable": true, "transition_levels": [{"charges": "+2/+1", "above_valence_band_eV": 0.23, "below_conduction_band_eV": 1.1}, {"charges": "+1/0", "above_valence_band_eV": 0.84, "below_conduction_band_eV": 0.49}], "formation_energy_with_fermi_level_at_valence_band_top_eV": {"+3": 1.84, "+2": 1.63, "+1": 1.87, "0": 2.71}, "formation_energy_with_fermi_level_in_mid_gap_eV": 2.53, "growth_for_these_energies": {"favours_the_defect": "most", "chemical_potentials_from_elements_at_0_K_eV": {"Mo": -0.18}, "in_equilibrium_with": ["the phases into which the crystal would decompose, in its place", "elemental Sb", "solid AlSb from the Materials Project", "solid Mo₃Al from the Materials Project"]}, "unpaired_electrons": {"+2": 2, "+1": 1, "0": 0}, "capture_of_a_carrier": {"check_of_the_relaxation_energy": {"method": "r²SCAN+rVV10 in VASP, on its own structures, corrected for each cell's size", "in_the_first_supercell_at_one_k_point_eV": 0.09, "in_96_atoms_with_four_k_points_eV": 0.11}, "charge_before": 0, "captures": "hole", "zero_phonon_line_eV": 0.84, "relaxation_energy_eV": 0.09, "mean_phonon_energy_meV": null, "huang_rhys_factor": null, "classical_barrier_to_nonradiative_capture_eV": null, "emission_peak_if_radiative_eV": 0.75, "emission_width_at_300_K_eV": 0.16}}, "bader_charges": {"method": "Bader's partition of r²SCAN+rVV10's density in our DFT code, on VASP's structures and spins, in units of e. They are usually much smaller than formal charges.", "by_the_cell's_charge": {"+2": {"guest": 0.24, "nearest_neighbours": [{"element": "Al", "count": 4, "mean_charge": 1.97, "in_the_perfect_crystal": 1.99}, {"element": "Sb", "count": 4, "mean_charge": -1.72, "in_the_perfect_crystal": -1.91}, {"element": "As", "count": 2, "mean_charge": -1.92, "in_the_perfect_crystal": -2.06}]}, "+1": {"guest": -0.07, "nearest_neighbours": [{"element": "Al", "count": 4, "mean_charge": 1.98, "in_the_perfect_crystal": 1.99}, {"element": "Sb", "count": 4, "mean_charge": -1.78, "in_the_perfect_crystal": -1.91}, {"element": "As", "count": 2, "mean_charge": -1.95, "in_the_perfect_crystal": -2.06}]}, "0": {"guest": -0.41, "nearest_neighbours": [{"element": "Al", "count": 4, "mean_charge": 1.98, "in_the_perfect_crystal": 1.99}, {"element": "Sb", "count": 4, "mean_charge": -1.82, "in_the_perfect_crystal": -1.91}, {"element": "As", "count": 2, "mean_charge": -1.99, "in_the_perfect_crystal": -2.06}]}}}, "second_code": {"method": "Our DFT code repeated the stable states in r²SCAN+rVV10 as single points on VASP's structures and spins, with its own PAW files and its own energies of the elements. It then searched each for a lower electronic state, with the spin free and the atoms held. The structures, the band edges, any change in a larger supercell and any hydrogen-like estimate are taken from the first calculation, so those aren't checked.", "levels_above_valence_band": {"(+2/+1)": {"VASP_eV": 0.23, "dft_eV": 0.24, "difference_as_percent_of_the_gap": 0.7}, "(+1/0)": {"VASP_eV": 0.84, "dft_eV": 0.86, "difference_as_percent_of_the_gap": 1.6}}, "formation_energy_from_the_elements_in_mid_gap": {"VASP_eV": 2.38, "dft_eV": 2.36, "difference_as_percent": -1.2}, "search_by_charge": {"+2": "It found no state more than 0.05 eV lower.", "+1": "It found no state more than 0.05 eV lower.", "0": "It found no state more than 0.05 eV lower."}}, "g0w0": {"method": "Our DFT code ran G₀W₀ from r²SCAN, without spin–orbit coupling, on the host's own cell, with a k-mesh of 4×4×3, and on the defect's closed shells, with the supercell's 48 sites and one k-point. A closed shell's quasiparticle gives the level with the atoms held, and our own code corrects that for the cell's size, taking its charge as a point. VASP's energy of the relaxation that follows is added where an electron leaves, and subtracted where one arrives. A level that takes several electrons at once is the mean of its steps. These levels weren't converged in the cell's size or checked against measurements, and a d or f level can depend strongly on the functional from which G₀W₀ starts.", "host's_gap_eV": 1.6, "levels": {"(+1/0)": {"r²SCAN+rVV10's_level_as_percent_of_HSE06's_gap": 63, "G₀W₀'s_level_above_its_valence_band_eV": 0.95, "as_percent_of_its_gap": 59, "steps": [{"from_charge": 0, "to_charge": 1, "G₀W₀'s_level_with_the_atoms_held_eV": 0.7, "r²SCAN+rVV10's_relaxation_energy_eV": 0.1, "change_in_a_larger_supercell_eV": 0.15}]}}}}, "HSE06": {"method": {"name": "HSE06 supercell at one k-point, with the atoms relaxed from where r²SCAN+rVV10 left them after a search in PBEsol, and corrected for its size, with r²SCAN+rVV10's changes of energy in a larger supercell of 96 atoms at four k-points", "program": "Our DFT code, after the semilocal runs in VASP 6.6.1, with our own scripts for the search, the relaxations and the size correction", "known_error": "As it's run here, against 9 measured levels of interstitials (all in Si or Ge), this method was 0.13 eV off on average, or 12% of the gap (28% at worst), where guessing mid-gap is 26% off. Any that it didn't find in the gap (2) count as at its edge. That missed our pass mark, since it lacked over a fifth of the levels. It gave no value for 1 more. As it's run here, against 33 measured levels of 4d and 5d metals on a site (21 in Si or Ge), this method was 0.12 eV off on average, or 10% of the gap (32% at worst), and mostly too high, where guessing mid-gap is 26% off. Any that it didn't find in the gap (6) count as at its edge. That passed our mark. The tests of the method as it's run here weren't blind: the calculation, and our rules for which values count, were refined after results on those cases had been seen, though nothing was fitted to them."}, "values": {"host_band_gap_eV": 1.34, "stable_charges": [2, 1, 0], "further_charges_may_be_stable": true, "transition_levels": [{"charges": "+2/+1", "above_valence_band_eV": 0.16, "below_conduction_band_eV": 1.18}, {"charges": "+1/0", "above_valence_band_eV": 0.83, "below_conduction_band_eV": 0.51}], "capture_of_a_carrier": {"check_of_the_relaxation_energy": {"method": "r²SCAN+rVV10 in VASP, on its own structures, corrected for each cell's size", "in_the_first_supercell_at_one_k_point_eV": 0.09, "in_96_atoms_with_four_k_points_eV": 0.11}, "charge_before": 0, "captures": "hole", "zero_phonon_line_eV": 0.83, "relaxation_energy_eV": 0.12, "mean_phonon_energy_meV": 39, "huang_rhys_factor": 3.0, "classical_barrier_to_nonradiative_capture_eV": 1.1, "emission_peak_if_radiative_eV": 0.72, "emission_width_at_300_K_eV": 0.2}}}, "DD-RSH-CAM": {"method": {"name": "DD-RSH-CAM supercell at one k-point, with the atoms relaxed from where r²SCAN+rVV10 left them after a search in PBEsol, and corrected for its size, with r²SCAN+rVV10's changes of energy in a larger supercell of 96 atoms at four k-points", "program": "Our DFT code, after the semilocal runs in VASP 6.6.1, with our own scripts for the search, the relaxations and the size correction", "known_error": "As it's run here, against 9 measured levels of interstitials (all in Si or Ge), this method was 0.23 eV off on average, or 20% of the gap (54% at worst), and mostly too high, where guessing mid-gap is 26% off. Any that it didn't find in the gap (2) count as at its edge. That missed our pass mark, since it lacked over a fifth of the levels. It gave no value for 1 more. As it's run here, against 31 measured levels of 4d and 5d metals on a site (21 in Si or Ge), this method was 0.17 eV off on average, or 13% of the gap (32% at worst), and mostly too high, where guessing mid-gap is 25% off. Any that it didn't find in the gap (6) count as at its edge. That passed our mark. It gave no value for 2 more. The tests of the method as it's run here weren't blind: the calculation, and our rules for which values count, were refined after results on those cases had been seen, though nothing was fitted to them."}, "values": {"host_band_gap_eV": 1.42, "stable_charges": [2, 1, 0], "further_charges_may_be_stable": true, "transition_levels": [{"charges": "+2/+1", "above_valence_band_eV": 0.22, "below_conduction_band_eV": 1.2}, {"charges": "+1/0", "above_valence_band_eV": 0.91, "below_conduction_band_eV": 0.51}], "capture_of_a_carrier": {"check_of_the_relaxation_energy": {"method": "r²SCAN+rVV10 in VASP, on its own structures, corrected for each cell's size", "in_the_first_supercell_at_one_k_point_eV": 0.09, "in_96_atoms_with_four_k_points_eV": 0.11}, "charge_before": 0, "captures": "hole", "zero_phonon_line_eV": 0.91, "relaxation_energy_eV": 0.14, "mean_phonon_energy_meV": 34, "huang_rhys_factor": 4.1, "classical_barrier_to_nonradiative_capture_eV": 1.05, "emission_peak_if_radiative_eV": 0.77, "emission_width_at_300_K_eV": 0.21}}}}, "agreement": "The functionals r²SCAN+rVV10, HSE06 and DD-RSH-CAM agree that this defect can turn positive (a donor level), and that it is stable at a charge of +2, +1 and 0. A level counts here however deep it is, and needn't dope the crystal. Further charges may be stable in each. Of the levels that can be compared, (+2/+1) differs most: r²SCAN+rVV10, HSE06 and DD-RSH-CAM put it 17%, 12% and 15% of the way up their gaps, and differ by 5% of the gap. These results aren't independent: the hybrids start from r²SCAN+rVV10's structures and spins, or from each other's, and try no other charge, and r²SCAN+rVV10 takes HSE06's band edges.", "formation_energy_from_the_elements_in_mid_gap": {"about": "The guest comes from its element at 0 K, and any atom that it replaces returns to its own, so no compound limits their chemical potentials. The Fermi level is in the middle of HSE06's gap, and each method has its own lowest charge there. The elements have r²SCAN's structures and magnetic orders in each method, but for weak moments and moves worth under 0.05 eV, and any change that r²SCAN found in a larger supercell is added in each. Unless it's noted otherwise, the r²SCAN and rev-vdW-DF2 values are VASP's, shifted by our DFT code's difference from it on single points in r²SCAN. The HSE06 value comes from the same code and supercells as its levels, with no dispersion forces. The rev-vdW-DF2 value comes from single points in VASP on r²SCAN's structures and spins, at each charge within 0.5 eV of the lowest in r²SCAN. HSE06's and rev-vdW-DF2's formation energies haven't been checked against measurements. HSE06's value rests on elemental Mo, and a hybrid is poorly suited to a metal with partly filled d bands.", "r²SCAN+rVV10": {"program": "VASP, shifted towards our DFT code", "charge": 1, "energy_eV": 2.36}, "HSE06": {"program": "our DFT code", "charge": 1, "energy_eV": 2.28, "by_charge_with_fermi_level_at_valence_band_top_eV": {"+2": 1.45, "+1": 1.61, "0": 2.44}}, "rev-vdW-DF2": {"program": "VASP, shifted towards our DFT code", "charge": 1, "energy_eV": 2.48}, "agreement": {"on_the_sign": "they agree", "spread_eV": 0.2, "spread_as_percent_of_the_mean_size": 8}}, "explaining_quantities": {"about": "These are for the first supercell, and the charges that came out stable, except those whose energy is only an estimate. Each functional relaxes from the last one's structure, and stops once it's predicted to gain under 8 meV more (16 in r²SCAN, after its first step), so distances may be a few hundredths of an Å off its own minimum, or still the last one's. One k-point can split bonds that should be equal, by as much as 6% for a soft centre in a narrow gap, and so a splitting of that size doesn't show a real distortion. A guest's move off its site may be false too. Orbitals are Kohn–Sham ones at the supercell's one k-point, which misses the band edges, and count from that functional's own valence-band top with no correction for the cell's charge, so they aren't transition levels. The nearest atoms needn't all be bonded.", "host_band_edges_on_r²SCAN+rVV10's_structure_with_the_mean_potentials_aligned": {"r²SCAN+rVV10": {"valence_band_top_eV": 0.0, "conduction_band_bottom_eV": 1.02}, "HSE06": {"valence_band_top_eV": -0.25, "conduction_band_bottom_eV": 1.08}}, "host_static_permittivity_in_r²SCAN_principal_values": [11.1, 11.1, 11.2], "r²SCAN+rVV10": {"moments_and_shares": "within VASP's atomic spheres", "by_charge": {"+2": {"nearest_atoms_Å": {"Al": [2.71, 2.73, 2.76, 2.78], "As": [2.9, 2.91], "Sb": [2.94, 2.94, 2.96, 2.99]}, "largest_move_of_a_host_atom_Å": 0.14, "the_cell's_moment_μB": 2, "moment_on_the_guest_μB": 1.47, "highest_filled_orbital": {"eV": 0.0, "percent_on_the_guest": 71}, "lowest_empty_orbital": {"eV": 0.61, "percent_on_the_guest": 74}}, "+1": {"nearest_atoms_Å": {"Al": [2.66, 2.68, 2.72, 2.73], "As": [2.87, 2.9], "Sb": [2.95, 2.97, 3.0, 3.01]}, "largest_move_of_a_host_atom_Å": 0.11, "the_cell's_moment_μB": 1, "moment_on_the_guest_μB": 0.76, "highest_filled_orbital": {"eV": 0.27, "percent_on_the_guest": 73}, "lowest_empty_orbital": {"eV": 0.78, "percent_on_the_guest": 75}}, "0": {"nearest_atoms_Å": {"Al": [2.64, 2.64, 2.65, 2.66], "As": [2.92, 2.93], "Sb": [2.98, 2.98, 2.99, 2.99]}, "largest_move_of_a_host_atom_Å": 0.05, "the_cell's_moment_μB": 0, "highest_filled_orbital": {"eV": 0.43, "percent_on_the_guest": 73}, "lowest_empty_orbital": {"eV": 1.54, "percent_on_the_guest": 23}}}}, "HSE06": {"moments_and_shares": "Hirshfeld's and Voronoi's, in our DFT code", "by_charge": {"+2": {"nearest_atoms_Å": {"Al": [2.71, 2.74, 2.78, 2.8], "As": [2.89, 2.9], "Sb": [2.91, 2.92, 2.94, 2.97]}, "largest_move_of_a_host_atom_Å": 0.16, "the_cell's_moment_μB": 2, "moment_on_the_guest_μB": 1.5, "highest_filled_orbital": {"eV": -0.17, "percent_on_the_guest": 41}, "lowest_empty_orbital": {"eV": 1.07, "percent_on_the_guest": 39}}, "+1": {"nearest_atoms_Å": {"Al": [2.66, 2.68, 2.72, 2.75], "As": [2.87, 2.89], "Sb": [2.93, 2.96, 2.98, 2.99]}, "largest_move_of_a_host_atom_Å": 0.13, "the_cell's_moment_μB": 1, "moment_on_the_guest_μB": 0.75, "highest_filled_orbital": {"eV": 0.16, "percent_on_the_guest": 45}, "lowest_empty_orbital": {"eV": 1.32, "percent_on_the_guest": 43}}, "0": {"nearest_atoms_Å": {"Al": [2.63, 2.64, 2.65, 2.65], "As": [2.92, 2.92], "Sb": [2.97, 2.97, 2.97, 2.98]}, "largest_move_of_a_host_atom_Å": 0.05, "the_cell's_moment_μB": 0, "highest_filled_orbital": {"eV": 0.37, "percent_on_the_guest": 44}, "lowest_empty_orbital": {"eV": 1.87, "percent_on_the_guest": 5}}}}, "DD-RSH-CAM": {"moments_and_shares": "Hirshfeld's and Voronoi's, in our DFT code", "by_charge": {"+2": {"nearest_atoms_Å": {"Al": [2.71, 2.75, 2.78, 2.8], "As": [2.89, 2.89], "Sb": [2.91, 2.92, 2.94, 2.97]}, "largest_move_of_a_host_atom_Å": 0.16, "the_cell's_moment_μB": 2, "moment_on_the_guest_μB": 1.57, "highest_filled_orbital": {"eV": -0.2, "percent_on_the_guest": 39}, "lowest_empty_orbital": {"eV": 1.23, "percent_on_the_guest": 34}}, "+1": {"nearest_atoms_Å": {"Al": [2.64, 2.69, 2.7, 2.8], "As": [2.88, 2.91], "Sb": [2.89, 2.94, 2.98, 3.0]}, "largest_move_of_a_host_atom_Å": 0.16, "the_cell's_moment_μB": 1, "moment_on_the_guest_μB": 0.79, "highest_filled_orbital": {"eV": 0.06, "percent_on_the_guest": 43}, "lowest_empty_orbital": {"eV": 1.48, "percent_on_the_guest": 33}}, "0": {"nearest_atoms_Å": {"Al": [2.63, 2.64, 2.65, 2.65], "As": [2.91, 2.92], "Sb": [2.97, 2.97, 2.97, 2.98]}, "largest_move_of_a_host_atom_Å": 0.05, "the_cell's_moment_μB": 0, "highest_filled_orbital": {"eV": 0.29, "percent_on_the_guest": 44}, "lowest_empty_orbital": {"eV": 1.94, "percent_on_the_guest": 5}}}}}, "structure": {"host": {"relaxed_in": "r²SCAN+rVV10", "relaxed_by": "our DFT code", "cell": {"a": 4.179, "c": 5.918}, "sites": [["Al", "2g", 0, 0.5, 0.2691], ["Sb", "1a", 0, 0, 0], ["As", "1c", 0.5, 0.5, 0.5]], "starting_structure": "an ordered model of a disordered alloy, made by putting other elements into a structure from the Materials Project or the Crystallography Open Database and relaxing it with the learned potential PET-OMat"}, "defect_in_r²SCAN+rVV10": {"supercell_vectors_Å": [[-4.179, -8.358, -5.918], [4.179, -8.358, 5.918], [-8.358, 4.179, 5.918]], "the_16_nearest_atoms_from_the_guest_by_charge_Å": {"+2": [["Al", -2.16, 0.03, 1.63], ["Al", 2.17, -0.03, 1.66], ["Al", -0.05, 2.2, -1.67], ["Al", 0.03, -2.2, -1.71], ["As", 0.01, 0.01, -2.9], ["As", -0.01, -0.01, 2.91], ["Sb", 2.07, 2.09, -0.03], ["Sb", -2.06, -2.1, -0.04], ["Sb", 2.09, -2.09, -0.04], ["Sb", -2.11, 2.12, -0.02], ["Al", -0.03, 2.11, 4.28], ["Al", -2.11, 0.02, -4.3], ["Al", -0.01, -2.13, 4.3], ["Al", 2.12, 0.01, -4.33], ["Al", 2.07, -4.18, 1.6], ["Al", 2.05, 4.19, 1.59]], "+1": [["Al", 2.14, -0.03, 1.59], ["Al", -2.16, 0.03, 1.58], ["Al", -0.04, 2.19, -1.61], ["Al", 0.04, -2.19, -1.64], ["As", 0.01, 0.02, -2.87], ["As", -0.02, -0.01, 2.9], ["Sb", -2.07, -2.1, -0.04], ["Sb", 2.08, 2.12, -0.02], ["Sb", 2.12, -2.12, -0.04], ["Sb", -2.13, 2.12, -0.02], ["Al", -0.02, 2.1, 4.27], ["Al", -2.1, 0.02, -4.28], ["Al", -0.02, -2.12, 4.29], ["Al", 2.11, 0.0, -4.3], ["Al", 2.06, -4.19, 1.6], ["Al", 2.05, 4.2, 1.59]], "0": [["Al", 2.11, 0.0, 1.59], ["Al", -2.12, -0.01, 1.57], ["Al", 0.02, -2.11, -1.61], ["Al", 0.0, 2.12, -1.6], ["As", -0.02, -0.01, 2.92], ["As", 0.01, 0.02, -2.93], ["Sb", -2.09, -2.12, -0.02], ["Sb", 2.1, 2.12, 0.0], ["Sb", -2.12, 2.11, -0.01], ["Sb", 2.12, -2.11, -0.01], ["Al", -0.01, 2.09, 4.28], ["Al", -2.1, 0.01, -4.3], ["Al", -0.02, -2.11, 4.29], ["Al", 2.1, 0.0, -4.31], ["Al", 2.06, -4.18, 1.6], ["Al", 4.18, 2.08, -1.62]]}}}, "notes": {"on all the methods": ["Charges from +6 to 0 were calculated, in a supercell of 48 atoms whose images lie 11.1 Å apart. There, at one mean-value k-point, away from Γ, VASP relaxed 134 defect structures with PBEsol, and then, with r²SCAN+rVV10, the best at each charge that the defect held. A relaxation stops, often at its first step in the second functional, once it is predicted to gain under 4 meV more in the first or 8 meV in the second (16 after its first step), and that gain is counted. One that runs out of steps may have up to 50 meV left. The size correction (after Kumagai and Oba) uses a static permittivity of 11.1 to 11.2 by axis. Of the structures in PBEsol, 88 began from random places, at charges of +3, +2, +1 and 0. An earlier best structure at each such charge was also relaxed further in PBEsol, towards a tolerance of 0.2 meV. Where PBEsol left other forms near the best there, the lowest few were relaxed in r²SCAN+rVV10 too. Last, one in PBEsol began from the best structure of a nearby charge. That stage found no clearly lower state that is counted.", "Only its likeliest places and some random ones were calculated, so a lower one may have been missed.", "A guest that takes a host atom's site, and leaves that atom between the others, can count as this defect too, but the search often misses such forms. The values aren't compared with those of the two as separate defects, which may cost less.", "Only the nearest neighbours are listed, so longer bonds may be left out.", "Every value leaves out spin–orbit coupling, which in r²SCAN+rVV10 narrows the host's gap by 0.17 eV (17%).", "The host was relaxed with its symmetry kept. On a coarser k-mesh that both codes took, VASP's gap with the supercell's PAW files differs from our DFT code's in HSE06 by +0.025 eV (+1.9%), and in DD-RSH-CAM by +0.101 eV (+7.2%). The conduction-band bottom is set by our DFT code's gap, so depths below it from VASP's cells would change by as much against VASP's own.", "DD-RSH-CAM's share of exact exchange comes from the electronic permittivity in r²SCAN, and wasn't made self-consistent. Fitted to the screening in the random-phase approximation on r²SCAN's bands, its inverse range is 1.17 Å⁻¹.", "The search can still miss a lower structure. In 91 settled defects of a random sample, twelve further random starting structures at each charge that they held lowered the least energy at some Fermi level by over 0.1 eV in 11, in r²SCAN's first supercell. The median of those falls was 0.4 eV (17% of the gap), and the largest 1.9 eV. Counting unstable charges too, 27 of 424 states fell by over 0.1 eV. This record's search had one more round than was tested there, and how often that still misses a structure wasn't measured.", "To scale any error here, 0.1 eV is 7.5% of this crystal's gap in HSE06. The tests and other runs of ours that the methods' notes cite mostly used earlier builds of the programs."], "on r²SCAN+rVV10": ["Aligned by the mean electrostatic potential, HSE06's valence-band top lies 0.25 eV below r²SCAN+rVV10's, and its conduction-band bottom 0.06 eV above r²SCAN+rVV10's, whose gap is 1.02 eV with the supercell's settings. Unless it is said below, a deep level stays put while those edges move, so its depth changes by that edge's shift.", "With r²SCAN+rVV10, VASP also relaxed the states that are stable or nearly so in a larger supercell, of 96 atoms whose images lie 14.5 Å apart, and corrected them likewise. That changed their energies by −0.04 eV at +3, 0.00 eV at +2, −0.05 eV at +1 and +0.10 eV at 0. In that cell they and the perfect crystal were last relaxed with four k-points in place of one, which by itself changed their energies by up to 0.08 eV. The results include those changes, while the structures and the relaxation that follows a capture are the first cell's. Any other charge takes the change of the nearest one that was repeated. Counting from the valence-band top, the first cell alone gave (+2/+1) at 0.28 eV; (+1/0) at 0.69 eV. A still larger cell might move (+1/0) by up to as much again, either way.", "At a charge of +2, with two unpaired electrons and 89% of the atoms' spin on one Mo, it has 4 Al at 2.71 to 2.78 Å, 2 As at 2.90 Å and 4 Sb at 2.94 to 2.99 Å. At a charge of +1, with one unpaired electron and 87% of the atoms' spin on one Mo, it has 4 Al at 2.66 to 2.73 Å, 2 As at 2.89 Å and 4 Sb at 2.95 to 3.01 Å. At a charge of 0, it has 4 Al at 2.65 Å, 2 As at 2.92 Å and 4 Sb at 2.99 Å.", "These energies put the crystal 37 meV per atom above its competing phases of other formulas, so it is taken as level with them, which narrows the chemical potentials' range or fixes them. From its element at 0 K, whatever else that would form, it costs 0.18 eV less.", "At a charge of 0 the defect can capture a hole from the valence-band top, which frees 0.84 eV. The atoms then move, by 1.4 amu^½ Å in mass-weighted distance, and give 0.09 eV to phonons, so the emission peaks at 0.75 eV. Of that relaxation, 0.03 eV is the correction for the cell's size, mostly for the ions' polarisation beyond it. The motion and its forces are only those within the cell. They relax too little within the cell for the phonons' energy to be told from noise, but by a classical estimate the band is 0.16 eV wide at half its height at 300 K. As it came, that energy is 41 meV, for a Huang–Rhys factor of 2.3, which is only for information. The two states' parabolas cross 1.5 eV up, which is the classical barrier to capture without light. Any error in HSE06's gap passes into these energies. This isn't the light of a transition within Mo's own d or f shells, which wasn't calculated. With so little relaxation the barrier can't be told from noise either. In our tests of an earlier version of this method in GaN, emission peaks were 0.15 to 0.9 eV too low, or 4 to 26% of its gap.", "Where Mo has a partly filled d or f shell, its levels are less sure, since r²SCAN misplaces such a shell. No run was made at a negative charge, since the search stops where PBEsol shows no level of the defect's own for more electrons, so such a state isn't ruled out. That near the valence-band top, and at so high a charge, (+2/+1) may not lie in the gap at all, given the error of the correction for the cell's size.", "With the Fermi level at the valence-band top, the formation energy is 5.88 eV at a charge of +6 and 4.65 eV at +5. By these runs those charges are never stable, and in a larger cell the defect may not keep them.", "No formation energy is given at a charge of +4, where the spin that lay lowest in PBEsol had some of its charge in a band, so that the one that was kept may be an excited state.", "At a charge of +3, where it isn't stable, the last carriers may be the band's own, which only so small a cell holds near the defect. The size correction reaches 2.0 eV in the first supercell, so the energy at a charge of +3 is less sure. The level (+2/+1) lies inside r²SCAN's own valence band, and would leave the gap if it moved with that edge to HSE06's.", "The chemical potentials rest on energies at 0 K in r²SCAN+rVV10, by our DFT code, of the elements, the host and any competing phases, each relaxed within its symmetry and searched for lower magnetic states in small cells. Those phases were picked from lists of known and predicted crystals by earlier calculations and learned potentials' estimates, so one may have been missed. Unmeasured cells that seem to be only the host with a little of the guest weren't counted."], "on HSE06": ["Our DFT code then relaxed the perfect cell and eight of the defect's structures in HSE06, on the same lattice but without dispersion forces. The perfect cell's atoms moved by up to 0.01 Å, which gained 0.01 eV, and the defect's structures were given the same moves beforehand. The valence-band top and the gap of 1.34 eV are HSE06's by our DFT code for the crystal's own cell, whose atoms were relaxed likewise, but on a k-mesh and with its symmetry kept. That widened the gap by 0.01 eV.", "At each structure's end our DFT code searched for a lower electronic state, with the net spin free. The atoms were held in that search, so it can miss a state that is lower only once they have moved. At a charge of +4 it found a state 0.42 eV lower, with a net moment of 2.0 μB, which isn't counted, since a carrier is in a band or a wide orbital there, which gains too much by exchange with itself in so small a cell.", "With r²SCAN+rVV10, VASP also relaxed the states that are stable or nearly so in a larger supercell, of 96 atoms whose images lie 14.5 Å apart, and corrected them likewise. That changed their energies by −0.04 eV at +3, 0.00 eV at +2, −0.05 eV at +1 and +0.10 eV at 0. In that cell they and the perfect crystal were last relaxed with four k-points in place of one, which by itself changed their energies by up to 0.08 eV. HSE06 wasn't run in that cell, and its energies at those charges are given the same changes. A still larger cell might move a level by up to as much again, either way. Any other charge takes the change of the nearest one that was repeated.", "As the Fermi level rises through the gap, the defect's charge goes from +2 to +1, then 0. (+2/+1) lies 0.16 eV above the valence-band top and 1.18 eV below the conduction-band bottom. (+1/0) lies 0.83 eV above the valence-band top and 0.51 eV below the conduction-band bottom. No negative state was found to be stable in the gap.", "Counting from the valence-band top, the study from r²SCAN+rVV10's energies, in HSE06's gap of 1.33 eV on r²SCAN's structure, has (+2/+1) at 0.23 eV; (+1/0) at 0.84 eV.", "At a charge of +2, with two unpaired electrons and 75% of the atoms' spin on one Mo, it has 4 Al at 2.71 to 2.80 Å, 2 As at 2.89 Å and 4 Sb at 2.91 to 2.97 Å. At a charge of +1, with one unpaired electron and 75% of the atoms' spin on one Mo, it has 4 Al at 2.66 to 2.75 Å, 2 As at 2.87 to 2.89 Å and 4 Sb at 2.93 to 2.99 Å. At a charge of 0, it has 4 Al at 2.64 Å, 2 As at 2.92 Å and 4 Sb at 2.97 Å.", "The defect's own relaxation in HSE06 gained 0.03 eV at +6, 0.02 eV at +5, 0.06 eV at +4, 0.02 eV at +3, 0.01 eV at +2, 0.02 eV at +1 and 0.01 eV at 0.", "At a charge of 0 the defect can capture a hole from the valence-band top, which frees 0.83 eV. The atoms then move, by 1.5 amu^½ Å in mass-weighted distance, and give 0.12 eV to phonons, so the emission peaks at 0.72 eV. Of that relaxation, 0.04 eV is the correction for the cell's size, mostly for the ions' polarisation beyond it. The motion and its forces are only those within the cell. By the forces that set off that motion, the phonons' mean energy is 39 meV, and so the Huang–Rhys factor is 3.0. That makes the band 0.16 eV wide at half its height in the cold, and 0.20 eV at 300 K. The two states' parabolas cross 1.1 eV up, which is the classical barrier to capture without light. Any error in HSE06's gap passes into these energies. Stiff modes rule the phonons' mean energy, so the Huang–Rhys factor is a lower bound. This isn't the light of a transition within Mo's own d or f shells, which wasn't calculated. This hybrid's light, as it's calculated here, wasn't checked against measurement.", "Where Mo has a partly filled d or f shell, its levels are less sure, since its starting structures and spins come from semilocal functionals, and a hybrid too can misplace such a shell. No run was made at a negative charge, since the search stops where PBEsol shows no level of the defect's own for more electrons, so such a state isn't ruled out. That near the valence-band top, and at so high a charge, (+2/+1) may not lie in the gap at all, given the error of the correction for the cell's size."], "on DD-RSH-CAM": ["Our DFT code then relaxed the perfect cell and eight of the defect's structures in DD-RSH-CAM, on the same lattice but without dispersion forces. The perfect cell's atoms moved by up to 0.01 Å, which gained 0.00 eV, and the defect's structures were given the same moves beforehand. The valence-band top and the gap of 1.42 eV are DD-RSH-CAM's by our DFT code for the crystal's own cell, whose atoms were relaxed likewise, but on a k-mesh and with its symmetry kept. That widened the gap by 0.01 eV. DD-RSH-CAM's share of exact exchange falls from 100% at short range to 11% at long range, which is the inverse of the crystal's electronic permittivity, and is half way between at 0.4 Å.", "At each structure's end our DFT code searched for a lower electronic state, with the net spin free. The atoms were held in that search, so it can miss a state that is lower only once they have moved. At a charge of +4 it found a state 0.88 eV lower, with a net moment of 2.0 μB, which isn't counted, since a carrier is in a band or a wide orbital there, which gains too much by exchange with itself in so small a cell.", "With r²SCAN+rVV10, VASP also relaxed the states that are stable or nearly so in a larger supercell, of 96 atoms whose images lie 14.5 Å apart, and corrected them likewise. That changed their energies by −0.04 eV at +3, 0.00 eV at +2, −0.05 eV at +1 and +0.10 eV at 0. In that cell they and the perfect crystal were last relaxed with four k-points in place of one, which by itself changed their energies by up to 0.08 eV. DD-RSH-CAM wasn't run in that cell, and its energies at those charges are given the same changes. A still larger cell might move a level by up to as much again, either way. Any other charge takes the change of the nearest one that was repeated.", "As the Fermi level rises through the gap, the defect's charge goes from +2 to +1, then 0. (+2/+1) lies 0.22 eV above the valence-band top and 1.20 eV below the conduction-band bottom. (+1/0) lies 0.91 eV above the valence-band top and 0.51 eV below the conduction-band bottom. No negative state was found to be stable in the gap.", "Counting from the valence-band top, the study from r²SCAN+rVV10's energies, in HSE06's gap of 1.3 eV, has (+2/+1) at 0.23 eV; (+1/0) at 0.84 eV. That puts (+2/+1) 1.10 eV and (+1/0) 0.49 eV below HSE06's conduction-band bottom.", "At a charge of +2, with two unpaired electrons and 78% of the atoms' spin on one Mo, it has 4 Al at 2.71 to 2.80 Å, 2 As at 2.89 Å and 4 Sb at 2.91 to 2.97 Å. At a charge of +1, with one unpaired electron and 79% of the atoms' spin on one Mo, it has 4 Al at 2.64 to 2.80 Å, 2 As at 2.88 to 2.91 Å and 4 Sb at 2.89 to 3.00 Å. At a charge of 0, it has 4 Al at 2.64 Å, 2 As at 2.92 Å and 4 Sb at 2.97 Å.", "The defect's own relaxation in DD-RSH-CAM gained 0.03 eV at +6, 0.01 eV at +5, 0.02 eV at +4, 0.02 eV at +3, 0.01 eV at +2, 0.04 eV at +1 and 0.01 eV at 0.", "At a charge of 0 the defect can capture a hole from the valence-band top, which frees 0.91 eV. The atoms then move, by 2.0 amu^½ Å in mass-weighted distance, and give 0.14 eV to phonons, so the emission peaks at 0.77 eV. Of that relaxation, 0.04 eV is the correction for the cell's size, mostly for the ions' polarisation beyond it. The motion and its forces are only those within the cell. By the forces that set off that motion, the phonons' mean energy is 34 meV, and so the Huang–Rhys factor is 4.1. That makes the band 0.16 eV wide at half its height in the cold, and 0.21 eV at 300 K. The two states' parabolas cross 1.1 eV up, which is the classical barrier to capture without light. Any error in DD-RSH-CAM's gap passes into these energies. Stiff modes rule the phonons' mean energy, so the Huang–Rhys factor is a lower bound. This isn't the light of a transition within Mo's own d or f shells, which wasn't calculated. This hybrid's light, as it's calculated here, wasn't checked against measurement.", "Where Mo has a partly filled d or f shell, its levels are less sure, since its starting structures and spins come from semilocal functionals, and a hybrid too can misplace such a shell. No run was made at a negative charge, since the search stops where PBEsol shows no level of the defect's own for more electrons, so such a state isn't ruled out. That near the valence-band top, and at so high a charge, (+2/+1) may not lie in the gap at all, given the error of the correction for the cell's size."]}, "run_times": ["HSE06 single point, with a search for lower states, in our DFT code, 2 runs (48 to 49 atoms): 80 to 747 s each on 8 vCPUs (AMD EPYC, Intel Xeon).", "HSE06 relaxation, with a search for lower states, in our DFT code, 9 runs (48 to 49 atoms): 55 to 734 s each on 8 vCPUs (AMD EPYC, Intel Xeon).", "HSE06 band edges of the host in our DFT code (4 atoms): 5 s on 16 vCPUs (AMD EPYC).", "HSE06 relaxation of the host's own cell in our DFT code (4 atoms): 9 s on 8 vCPUs (AMD EPYC).", "HSE06 band edges of the host in our DFT code (4 atoms): 7 s on 8 vCPUs (AMD EPYC).", "DD-RSH-CAM single point, with a search for lower states, in our DFT code, 2 runs (48 to 49 atoms): 116 to 802 s each on 8 vCPUs (AMD EPYC, Intel Xeon).", "DD-RSH-CAM relaxation, with a search for lower states, in our DFT code, 9 runs (48 to 49 atoms): 111 to 1,071 s each on 8 vCPUs (AMD EPYC, Intel Xeon).", "DD-RSH-CAM band edges of the host in our DFT code (4 atoms): 6 s on 16 vCPUs (AMD EPYC).", "DD-RSH-CAM relaxation of the host's own cell in our DFT code (4 atoms): 16 s on 8 vCPUs (Intel Xeon).", "DD-RSH-CAM band edges of the host in our DFT code (4 atoms): 11 s on 8 vCPUs (AMD EPYC).", "HSE06 single point of a reference in our DFT code (1 atoms): 11 s on 8 vCPUs (AMD EPYC).", "r²SCAN+rVV10 single point, with a search for lower states, in our DFT code, 4 runs (48 to 49 atoms): 71 to 221 s each on 8 vCPUs (AMD EPYC, Intel Xeon).", "r²SCAN+rVV10 single point of a reference in our DFT code (1 atoms): 4 s on 8 vCPUs (AMD EPYC).", "G₀W₀ of the host in our DFT code (4 atoms): 28 s on 16 vCPUs (Intel Xeon).", "G₀W₀ of a doped supercell in our DFT code (49 atoms): 163 s on 16 vCPUs (Intel Xeon)."]}